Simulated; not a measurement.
{"material": "phosphorene on Mo₀.₇₅W₀.₂₅S₂", "family": "stacked monolayers of unlike semiconductors", "design": {"first": "Mo0.75W0.25S2", "second": "phosphorene"}, "what": "The band offsets of one monolayer on another. The barrier for an electron is the second sheet's conduction edge less the first's, and for a hole the first's valence edge less the second's. Where a sheet's two faces are of different elements, the one named last faces the other sheet. A polar sheet's free structure may be given either way up. No sheet's stability was tested. Structures are Cartesian, in Å.", "method": "Each free sheet is relaxed in r²SCAN+rVV10 within its structure type, after a rough relaxation in PBEsol. Its band edges against the vacuum are HSE06's, with r²SCAN's shift by spin–orbit coupling. A slightly strained common cell, relaxed in r²SCAN+rVV10, adds the dipole that joining makes. It stands for a twisted or incommensurate stack, on which the spacing and binding depend. The sheets' mixing of states and screening of each other are left out, as are excitons, and an alloy is one ordered cell. All is in VASP, without spin polarisation.", "check_against_measurements": {"summary": "No barrier for electrons was scored against a measurement in this family. Five between dichalcogenides of Mo, W or Pt were missed by 0.07 eV on average (Baranowski 2017, Li 2021, Catanzaro 2023, Zhao 2024, Zhang 2025). The one that was found for another sheet, from MoS₂ into BN, is converted from two measurements for holes that disagree (Xing 2020, Huberich 2026), and the calculation is 1.3 eV under their mean. The barrier for holes failed its check, mostly through doubtful measurements that it missed by up to 2.8 eV, as from WSe₂ into SnS₂ (Zribi 2019). It was 0.4 to 0.5 eV too small into BN from three dichalcogenides (Ulstrup 2019, Sushko 2020, Magorrian 2022), and 0.4 too large from MoSe₂ into PbI₂ (Xiao 2020). From WS₂ into GaS it is 0.97 eV, against 0.58 for stoichiometric GaS and 0.92 for a sulphur-poor film (Lu 2021). The least change below is a guess from those misses. No binding energy was checked.", "properties": {"barrier for electrons": {"bar": "unchecked", "least_change_taken_as_resolved": "0.6 eV"}}, "failed": {"barrier for holes": "an error in a change of 1.12 eV, against a bar of 0.35 and 1.07 for predicting no change, mostly through three doubtful measurements among nine"}}, "caution": "Some of these results are doubtful; see the notes after them.", "first": {"name": "Mo0.75W0.25S2", "formula": "Mo3WS8", "structure_type": "trigonal prisms, with the metals ordered in a 2×2 cell", "edges_against_the_facing_vacuum_eV": {"r2SCAN": {"valence": -6.063, "conduction": -4.268}, "HSE06": {"valence": -6.303, "conduction": -4.122}, "HSE06_with_spin_orbit_shift": {"valence": -6.196, "conduction": -4.132}}, "edges_in_this_cell's_zone": ["K", "K"], "gap_eV": 2.064, "least_direct_gap_eV": 2.064, "vacuum_rise_from_far_to_facing_side_eV": 0.0, "before_relaxing": {"symbols": ["S", "Mo", "S", "S", "Mo", "S", "S", "Mo", "S", "S", "W", "S"], "cell": [[6.3142, 0.0, 0.0], [-3.1571, 5.468258, 0.0], [0.0, 0.0, 17.153204]], "positions": [[-0.0, 1.822753, 7.0], [0.0, 0.0, 8.576602], [-0.0, 1.822753, 10.153204], [-1.57855, 4.556881, 7.0], [-1.57855, 2.734129, 8.576602], [-1.57855, 4.556881, 10.153204], [3.1571, 1.822753, 7.0], [3.1571, 0.0, 8.576602], [3.1571, 1.822753, 10.153204], [1.57855, 4.556881, 7.0], [1.57855, 2.734129, 8.576602], [1.57855, 4.556881, 10.153204]]}, "relaxed": {"symbols": ["S", "Mo", "S", "S", "Mo", "S", "S", "Mo", "S", "S", "W", "S"], "cell": [[6.349669, 0.0, 0.0], [-3.174834, 5.498974, 0.0], [0.0, 0.0, 17.115936]], "positions": [[0.002438, 1.834399, 7.001207], [-3.170105, 5.496244, 8.557968], [0.002438, 1.834399, 10.114729], [-1.587417, 4.582479, 7.0], [-1.587417, 2.754948, 8.557968], [-1.587417, 4.582479, 10.115936], [3.172396, 1.834399, 7.001207], [-0.00473, 5.496244, 8.557968], [3.172396, 1.834399, 10.114729], [1.587417, 4.579663, 7.001207], [1.587417, 2.749487, 8.557968], [1.587417, 4.579663, 10.114729]]}}, "second": {"name": "phosphorene", "formula": "P", "structure_type": "puckered, like black phosphorus", "edges_against_the_facing_vacuum_eV": {"r2SCAN": {"valence": -5.189, "conduction": -4.121}, "HSE06": {"valence": -5.442, "conduction": -3.887}, "HSE06_with_spin_orbit_shift": {"valence": -5.441, "conduction": -3.887}}, "edges_in_this_cell's_zone": ["0.09 Å⁻¹ from Γ", "Γ"], "gap_eV": 1.554, "least_direct_gap_eV": 1.555, "vacuum_rise_from_far_to_facing_side_eV": 0.0, "before_relaxing": {"symbols": ["P", "P", "P", "P"], "cell": [[3.2956, 0.0, 0.0], [0.0, 4.5368, 0.0], [0.0, 0.0, 16.0972]], "positions": [[0.0, 0.362944, 9.0972], [1.6478, 1.905456, 9.0972], [1.6478, 2.631344, 7.0], [0.0, -0.362944, 7.0]]}, "relaxed": {"symbols": ["P", "P", "P", "P"], "cell": [[3.280529, 0.0, 0.0], [0.0, 4.582374, 0.0], [0.0, 0.0, 16.082284]], "positions": [[0.0, 0.414175, 9.082284], [1.640265, 1.877012, 9.082284], [1.640265, 2.705361, 7.0], [0.0, 4.168199, 7.0]]}}, "alignment": "type II, with electrons in Mo₀.₇₅W₀.₂₅S₂ and holes in phosphorene, 1.32 eV apart", "barriers_from_first_into_second_eV": {"electron": 0.23, "hole": -0.74}, "stack": {"principal_strains": [[0.0135, 0.0032], [-0.0032, -0.0129]], "spacing_A": 3.433, "rigid_binding_meV_per_A2": 18.97, "rise_of_second_sheet_by_the_dipole_eV": -0.015, "before_relaxing": {"symbols": ["S", "Mo", "S", "S", "Mo", "S", "S", "Mo", "S", "S", "W", "S", "S", "Mo", "S", "S", "Mo", "S", "S", "Mo", "S", "S", "W", "S", "S", "Mo", "S", "S", "Mo", "S", "S", "Mo", "S", "S", "W", "S", "S", "Mo", "S", "S", "Mo", "S", "S", "Mo", "S", "S", "W", "S", "S", "Mo", "S", "S", "Mo", "S", "S", "Mo", "S", "S", "W", "S", "P", "P", "P", "P", "P", "P", "P", "P", "P", "P", "P", "P", "P", "P", "P", "P", "P", "P", "P", "P", "P", "P", "P", "P", "P", "P", "P", "P", "P", "P", "P", "P", "P", "P", "P", "P", "P", "P", "P", "P", "P", "P", "P", "P", "P", "P", "P", "P"], "cell": [[11.135416, 0.0, 0.0], [5.473308, 15.939793, 0.0], [0.0, 0.0, 22.60922]], "positions": [[10.138534, 11.157855, 7.001207], [11.094863, 6.380665, 8.557968], [10.138534, 11.157855, 10.114729], [10.160264, 7.969896, 7.0], [11.076039, 9.559127, 8.557968], [10.160264, 7.969896, 10.115936], [7.349531, 12.749386, 7.001207], [8.309892, 7.969895, 8.557968], [7.349531, 12.749386, 10.114729], [7.368382, 9.566324, 7.001207], [8.285482, 11.157855, 8.557968], [7.368382, 9.566324, 10.114729], [10.176294, 4.781938, 7.001207], [11.132623, 0.004748, 8.557968], [10.176294, 4.781938, 10.114729], [10.198024, 1.593979, 7.0], [11.113799, 3.18321, 8.557968], [10.198024, 1.593979, 10.115936], [7.387291, 6.373469, 7.001207], [8.347652, 1.593978, 8.557968], [7.387291, 6.373469, 10.114729], [7.406142, 3.190406, 7.001207], [8.323242, 4.781938, 8.557968], [7.406142, 3.190406, 10.114729], [4.589706, 7.969896, 7.001207], [5.546035, 3.192707, 8.557968], [4.589706, 7.969896, 10.114729], [4.611436, 4.781937, 7.0], [5.527211, 6.371168, 8.557968], [4.611436, 4.781937, 10.115936], [12.936119, 9.561427, 7.001207], [2.761064, 4.781937, 8.557968], [12.936119, 9.561427, 10.114729], [12.95497, 6.378365, 7.001207], [2.736654, 7.969896, 8.557968], [12.95497, 6.378365, 10.114729], [4.627466, 1.593979, 7.001207], [11.057103, 12.756583, 8.557968], [4.627466, 1.593979, 10.114729], [10.122504, 14.345813, 7.0], [11.038279, 15.935044, 8.557968], [10.122504, 14.345813, 10.115936], [1.838463, 3.18551, 7.001207], [8.272132, 14.345813, 8.557968], [1.838463, 3.18551, 10.114729], [1.857314, 0.002448, 7.001207], [2.774414, 1.593979, 8.557968], [1.857314, 0.002448, 10.114729], [15.687362, 14.345813, 7.001207], [5.508275, 9.568624, 8.557968], [15.687362, 14.345813, 10.114729], [4.573676, 11.157854, 7.0], [5.489451, 12.747085, 8.557968], [4.573676, 11.157854, 10.115936], [12.898359, 15.937344, 7.001207], [13.85872, 11.157854, 8.557968], [12.898359, 15.937344, 10.114729], [12.91721, 12.754282, 7.001207], [13.83431, 14.345813, 8.557968], [12.91721, 12.754282, 10.114729], [9.239713, 2.586514, 13.526936], [7.123993, 3.066751, 13.526936], [6.455859, 2.586515, 15.60922], [6.211775, 0.410118, 15.60922], [11.016949, 15.869675, 13.526936], [3.427921, 0.410118, 13.526936], [8.233095, 15.869676, 15.60922], [7.989011, 13.693279, 15.60922], [11.064149, 7.899778, 13.526936], [8.948429, 8.380015, 13.526936], [8.280295, 7.899779, 15.60922], [8.036211, 5.723382, 15.60922], [7.368077, 5.243146, 13.526936], [5.252357, 5.723383, 13.526936], [4.584223, 5.243147, 15.60922], [4.340139, 3.06675, 15.60922], [3.672005, 2.586514, 13.526936], [1.556285, 3.066751, 13.526936], [12.023567, 2.586515, 15.60922], [0.644067, 0.410118, 15.60922], [16.584657, 15.869675, 13.526936], [8.995629, 0.410118, 13.526936], [13.800803, 15.869676, 15.60922], [13.556719, 13.693279, 15.60922], [12.888585, 13.213043, 13.526936], [10.772865, 13.693279, 13.526936], [10.104731, 13.213044, 15.60922], [9.860647, 11.036647, 15.60922], [9.192513, 10.556411, 13.526936], [7.076793, 11.036647, 13.526936], [6.408659, 10.556412, 15.60922], [6.164575, 8.380015, 15.60922], [5.496441, 7.899778, 13.526936], [3.380721, 8.380015, 13.526936], [13.848003, 7.899779, 15.60922], [2.468503, 5.723382, 15.60922], [12.935785, 5.243146, 13.526936], [10.820065, 5.723383, 13.526936], [10.151931, 5.243147, 15.60922], [9.907847, 3.06675, 15.60922], [7.320877, 13.213043, 13.526936], [5.205157, 13.693279, 13.526936], [15.672439, 13.213044, 15.60922], [4.292939, 11.036647, 15.60922], [14.760221, 10.556411, 13.526936], [12.644501, 11.036647, 13.526936], [11.976367, 10.556412, 15.60922], [11.732283, 8.380015, 15.60922]]}, "relaxed": {"symbols": ["S", "Mo", "S", "S", "Mo", "S", "S", "Mo", "S", "S", "W", "S", "S", "Mo", "S", "S", "Mo", "S", "S", "Mo", "S", "S", "W", "S", "S", "Mo", "S", "S", "Mo", "S", "S", "Mo", "S", "S", "W", "S", "S", "Mo", "S", "S", "Mo", "S", "S", "Mo", "S", "S", "W", "S", "S", "Mo", "S", "S", "Mo", "S", "S", "Mo", "S", "S", "W", "S", "P", "P", "P", "P", "P", "P", "P", "P", "P", "P", "P", "P", "P", "P", "P", "P", "P", "P", "P", "P", "P", "P", "P", "P", "P", "P", "P", "P", "P", "P", "P", "P", "P", "P", "P", "P", "P", "P", "P", "P", "P", "P", "P", "P", "P", "P", "P", "P"], "cell": [[11.135416, 0.0, 0.0], [5.473308, 15.939793, 0.0], [0.0, 0.0, 22.630343]], "positions": [[10.136777, 11.157195, 7.002021], [11.095706, 6.381019, 8.551221], [10.13937, 11.159405, 10.099946], [10.160016, 7.969391, 7.000628], [11.077996, 9.560343, 8.55164], [10.157305, 7.969015, 10.098558], [7.349482, 12.747846, 7.002045], [8.311416, 7.97126, 8.54927], [7.348232, 12.746595, 10.094968], [7.36768, 9.566312, 7.002186], [8.288172, 11.157572, 8.551324], [7.369548, 9.56378, 10.102509], [10.174576, 4.781261, 7.001906], [11.13388, 0.006263, 8.54967], [10.173356, 4.778892, 10.100425], [10.197169, 1.59354, 7.000533], [11.114698, 3.18351, 8.55073], [10.199549, 1.5916, 10.102767], [7.386751, 6.372267, 7.00186], [8.350879, 1.593877, 8.551862], [7.386681, 6.375564, 10.100386], [7.405877, 3.190008, 7.002142], [8.325418, 4.784454, 8.5501], [7.407591, 3.192248, 10.094596], [4.588207, 7.969427, 7.002239], [5.546833, 3.193623, 8.550775], [4.586144, 7.969112, 10.096898], [4.610916, 4.781161, 7.000389], [5.528184, 6.370892, 8.551165], [4.609701, 4.779063, 10.101991], [12.935846, 9.560514, 7.002221], [2.763443, 4.784173, 8.549876], [12.937341, 9.5583, 10.102406], [12.953979, 6.37806, 7.001861], [2.737898, 7.971394, 8.549387], [12.953686, 6.38085, 10.100388], [4.625386, 1.593591, 7.002093], [11.057601, 12.758458, 8.549463], [4.62787, 1.591679, 10.101276], [10.121207, 14.345335, 7.0], [11.039669, 15.935947, 8.549715], [10.12089, 14.348378, 10.099898], [1.838582, 3.184127, 7.00209], [8.273461, 14.347452, 8.550669], [1.840477, 3.186705, 10.094504], [1.85731, 0.002303, 7.002258], [2.777395, 1.594085, 8.551782], [1.854859, 0.001273, 10.102467], [15.684945, 14.345413, 7.001544], [5.510151, 9.570443, 8.551738], [15.68514, 14.348547, 10.098105], [4.5731, 11.157097, 7.000535], [5.490071, 12.74828, 8.549502], [4.575532, 11.159095, 10.101774], [12.898604, 15.936242, 7.002251], [13.861616, 11.157288, 8.551273], [12.89619, 15.935316, 10.102578], [12.916779, 12.753736, 7.002056], [13.83545, 14.347729, 8.550734], [12.915392, 12.752011, 10.094838], [9.248927, 2.589724, 13.529312], [7.107773, 3.062452, 13.540169], [6.465218, 2.585853, 15.630343], [6.20249, 0.410159, 15.624612], [11.028506, 15.8698, 13.527021], [3.417597, 0.40957, 13.529559], [8.24233, 15.869258, 15.62508], [7.979406, 13.693558, 15.63027], [11.079754, 7.903134, 13.532359], [8.935856, 8.377781, 13.529674], [8.290005, 7.899099, 15.624335], [8.027062, 5.72345, 15.626862], [7.38023, 5.23996, 13.532672], [5.243212, 5.725793, 13.533775], [4.59334, 5.242447, 15.626561], [4.330109, 3.067595, 15.625681], [3.681237, 2.589713, 13.52939], [1.540116, 3.062391, 13.540255], [0.897489, 2.585915, 15.630311], [0.634784, 0.41012, 15.624567], [5.460733, 15.869755, 13.527072], [8.985316, 0.409573, 13.529634], [13.810023, 15.86929, 15.625111], [13.547129, 13.693566, 15.63021], [12.903384, 13.218468, 13.538255], [10.762891, 13.688866, 13.534245], [10.114051, 13.212492, 15.62805], [9.851135, 11.037583, 15.627509], [9.200659, 10.555488, 13.532953], [7.064297, 11.038006, 13.530919], [6.417028, 10.55726, 15.625547], [6.154846, 8.381179, 15.626902], [5.512042, 7.903154, 13.532653], [3.368181, 8.377769, 13.529803], [2.722307, 7.899114, 15.624394], [2.459308, 5.723407, 15.626892], [1.812564, 5.23998, 13.532804], [10.810941, 5.725815, 13.533928], [10.161091, 5.242513, 15.626666], [9.897797, 3.067657, 15.62563], [7.335717, 13.21841, 13.538332], [5.195213, 13.688775, 13.5345], [4.546397, 13.212535, 15.628157], [4.283445, 11.037608, 15.627423], [3.632907, 10.555492, 13.532951], [12.631996, 11.038006, 13.531158], [11.984803, 10.55767, 15.625678], [11.722592, 8.381283, 15.626765]]}}, "notes_on_the_results": {"warnings": ["One barrier is too near zero for this method to settle the type of alignment."]}, "run_times": ["r²SCAN+rVV10 relaxation of a free sheet in VASP, on 5×5 k-points (12 atoms): 1,232 s on 16 vCPUs (AMD EPYC).", "r²SCAN and HSE06 bands of a free sheet in VASP, on 6×6 k-points (12 atoms): 206 s on 60 vCPUs (Intel Xeon).", "r²SCAN bands of a free sheet with spin–orbit coupling in VASP, on 6×6 k-points (12 atoms): 203 s on 60 vCPUs (Intel Xeon).", "r²SCAN+rVV10 relaxation of a free sheet in VASP, on 10×7 k-points (4 atoms): 327 s on 16 vCPUs (Intel Xeon).", "r²SCAN and HSE06 bands of a free sheet in VASP, on 14×10 k-points (4 atoms): 232 s on 16 vCPUs (AMD EPYC).", "r²SCAN bands of a free sheet with spin–orbit coupling in VASP, on 42×30 k-points (4 atoms): 852 s on 16 vCPUs (AMD EPYC).", "r²SCAN+rVV10 search for the stack's spacing in VASP, on 2×2 k-points (108 atoms): 1,120 s on 60 vCPUs (AMD EPYC).", "r²SCAN+rVV10 relaxation of the stack in VASP, on 2×2 k-points (108 atoms): 2,110 s on 60 vCPUs (AMD EPYC).", "r²SCAN+rVV10 energy and dipole of the stack in VASP, on 2×2 k-points (108 atoms): 1,358 s on 60 vCPUs (Intel Xeon).", "r²SCAN+rVV10 energy and dipole of the stack's lower sheet in VASP, on 2×2 k-points (60 atoms): 696 s on 60 vCPUs (AMD EPYC).", "r²SCAN+rVV10 energy and dipole of the stack's upper sheet in VASP, on 2×2 k-points (48 atoms): 335 s on 60 vCPUs (AMD EPYC)."]}